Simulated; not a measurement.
{"series": "A free film of rock salt (Fm-3m) GaN with (100) faces, 8 layers of cations thick, in a 2×2 cell, at its crystal's own lattice, with n × (H2O taken up) on each face of the cell", "what_changes": "the number n", "about": "These values are gathered from the members' own records, and the series may have further members that aren't given here. A pair of members is compared in the methods that have both. The methods disagree on it if two put it in opposite orders, each by more than any stated margin, and it's otherwise too close to tell if one is within that margin. Signs are counted likewise. A percentage is null where the mean size is within the margin. Agreement between methods doesn't show that they're right.", "quantities": [{"quantity": "the mean surface energy of its two faces, against free H2O at 0 K, in J/m²", "methods_and_checks": ["Single points, in VASP unless another code is named, on r²SCAN+rVV10 structures that the learned potential PET-MAD searched, at 0 K with static nuclei. One-shot HSE06 is HSE06's energy and levels on r²SCAN+rVV10's orbitals, without self-consistency. r²SCAN+rVV10's adsorption energies of water, with no vibrations, against 10 heats measured on oxides' powders: 39% off on average (our mark is 25%), and 10 are too large in size; the changes between them are 59% off (mark 50%), and 26 of 33 go the right way. This missed our marks. r²SCAN+rVV10's adsorption energies of water and ammonia, with no vibrations, against 6 from thermal desorption off single faces of TiO2 and MgO: 24% off on average (our mark is 25%), and 5 are too large in size; the changes between them are 40% off (mark 50%), and 6 of 6 go the right way. This met our marks. r²SCAN+rVV10's surface energies with water, against 7 measured on powders: 62% off on average (our mark is 25%), and 0 are too large in size; the changes between them are 92% off (mark 50%), and 13 of 17 go the right way. This missed our marks. A search with twice the effort, from another seed, found a lower form, by over 0.02 J/m², in 3 of 34 films with an ending or moved ions that keep their phase. The largest gain was 0.09 J/m², or 8% of their mean surface energy. The records give the forms so found, but a film with no such start may have missed as much."], "members": [{"member": "n = 2", "note": "A film that we count as having left this phase is 2.88 J/m² lower in r²SCAN+rVV10. Any faces with which it leaves its phase are passed over, so its faces needn't be those that it has at other thicknesses.", "r²SCAN+rVV10": -1.177, "r²SCAN": -1.425, "PBEsol": -1.262, "LDA": -1.422, "one-shot HSE06": -1.347}, {"member": "n = 3", "note": "A film that we count as having left this phase is 3.71 J/m² lower in r²SCAN+rVV10. Any faces with which it leaves its phase are passed over, so its faces needn't be those that it has at other thicknesses.", "r²SCAN+rVV10": -1.126, "r²SCAN": -1.245, "PBEsol": -1.133, "LDA": -1.434, "one-shot HSE06": -1.012}], "agreement": {"margin": 0.02, "all methods": {"on_each_member's_sign": {"agree": 2, "disagree": 0}, "on_each_pair's_order": {"agree": 0, "disagree": 0, "too_close_to_tell": 1}}, "r²SCAN against r²SCAN+rVV10": {"on_each_member's_sign": {"agree": 2, "disagree": 0}, "on_each_pair's_order": {"agree": 1, "disagree": 0}, "mean_difference": -0.184, "mean_absolute_difference_as_percent_of_the_mean_size": 15.9, "mean_absolute_difference_in_changes_between_members_as_percent_of_their_mean_size": 252.9}, "PBEsol against r²SCAN+rVV10": {"on_each_member's_sign": {"agree": 2, "disagree": 0}, "on_each_pair's_order": {"agree": 1, "disagree": 0}, "mean_difference": -0.046, "mean_absolute_difference_as_percent_of_the_mean_size": 4.0, "mean_absolute_difference_in_changes_between_members_as_percent_of_their_mean_size": 152.9}, "LDA against r²SCAN+rVV10": {"on_each_member's_sign": {"agree": 2, "disagree": 0}, "on_each_pair's_order": {"agree": 0, "disagree": 0, "too_close_to_tell": 1}, "mean_difference": -0.276, "mean_absolute_difference_as_percent_of_the_mean_size": 24.0, "mean_absolute_difference_in_changes_between_members_as_percent_of_their_mean_size": 123.5}, "one-shot HSE06 against r²SCAN+rVV10": {"on_each_member's_sign": {"agree": 2, "disagree": 0}, "on_each_pair's_order": {"agree": 1, "disagree": 0}, "mean_difference": -0.028, "mean_absolute_difference_as_percent_of_the_mean_size": 12.3, "mean_absolute_difference_in_changes_between_members_as_percent_of_their_mean_size": 556.9}}}, {"quantity": "the film's energy over the compound's usual crystal, against free H2O at 0 K, in meV per cation", "methods_and_checks": ["Single points, in VASP unless another code is named, on r²SCAN+rVV10 structures that the learned potential PET-MAD searched, at 0 K with static nuclei. One-shot HSE06 is HSE06's energy and levels on r²SCAN+rVV10's orbitals, without self-consistency. r²SCAN+rVV10's adsorption energies of water, with no vibrations, against 10 heats measured on oxides' powders: 39% off on average (our mark is 25%), and 10 are too large in size; the changes between them are 59% off (mark 50%), and 26 of 33 go the right way. This missed our marks. r²SCAN+rVV10's adsorption energies of water and ammonia, with no vibrations, against 6 from thermal desorption off single faces of TiO2 and MgO: 24% off on average (our mark is 25%), and 5 are too large in size; the changes between them are 40% off (mark 50%), and 6 of 6 go the right way. This met our marks. r²SCAN+rVV10's surface energies with water, against 7 measured on powders: 62% off on average (our mark is 25%), and 0 are too large in size; the changes between them are 92% off (mark 50%), and 13 of 17 go the right way. This missed our marks. A search with twice the effort, from another seed, found a lower form, by over 0.02 J/m², in 3 of 34 films with an ending or moved ions that keep their phase. The largest gain was 0.09 J/m², or 8% of their mean surface energy. The records give the forms so found, but a film with no such start may have missed as much."], "members": [{"member": "n = 2", "note": "A film that we count as having left this phase is 2.88 J/m² lower in r²SCAN+rVV10. Any faces with which it leaves its phase are passed over, so its faces needn't be those that it has at other thicknesses.", "r²SCAN+rVV10": 704.5, "r²SCAN": 731.6, "PBEsol": 698.1, "LDA": 675.2, "one-shot HSE06": 784.7}, {"member": "n = 3", "note": "A film that we count as having left this phase is 3.71 J/m² lower in r²SCAN+rVV10. Any faces with which it leaves its phase are passed over, so its faces needn't be those that it has at other thicknesses.", "r²SCAN+rVV10": 711.5, "r²SCAN": 756.7, "PBEsol": 716.0, "LDA": 673.4, "one-shot HSE06": 831.2}], "agreement": {"margin": 3.0, "all methods": {"on_each_member's_sign": {"agree": 2, "disagree": 0}, "on_each_pair's_order": {"agree": 0, "disagree": 0, "too_close_to_tell": 1}}, "r²SCAN against r²SCAN+rVV10": {"on_each_member's_sign": {"agree": 2, "disagree": 0}, "on_each_pair's_order": {"agree": 1, "disagree": 0}, "mean_difference": 36.2, "mean_absolute_difference_as_percent_of_the_mean_size": 5.1, "mean_absolute_difference_in_changes_between_members_as_percent_of_their_mean_size": 258.6}, "PBEsol against r²SCAN+rVV10": {"on_each_member's_sign": {"agree": 2, "disagree": 0}, "on_each_pair's_order": {"agree": 1, "disagree": 0}, "mean_difference": -0.95, "mean_absolute_difference_as_percent_of_the_mean_size": 0.8, "mean_absolute_difference_in_changes_between_members_as_percent_of_their_mean_size": 155.7}, "LDA against r²SCAN+rVV10": {"on_each_member's_sign": {"agree": 2, "disagree": 0}, "on_each_pair's_order": {"agree": 0, "disagree": 0, "too_close_to_tell": 1}, "mean_difference": -33.7, "mean_absolute_difference_as_percent_of_the_mean_size": 4.8, "mean_absolute_difference_in_changes_between_members_as_percent_of_their_mean_size": 125.7}, "one-shot HSE06 against r²SCAN+rVV10": {"on_each_member's_sign": {"agree": 2, "disagree": 0}, "on_each_pair's_order": {"agree": 1, "disagree": 0}, "mean_difference": 100.0, "mean_absolute_difference_as_percent_of_the_mean_size": 14.1, "mean_absolute_difference_in_changes_between_members_as_percent_of_their_mean_size": 564.3}}}, {"quantity": "the film's gap, in eV", "methods_and_checks": ["Single points, in VASP unless another code is named, on r²SCAN+rVV10 structures that the learned potential PET-MAD searched, at 0 K with static nuclei. One-shot HSE06 is HSE06's energy and levels on r²SCAN+rVV10's orbitals, without self-consistency. The crystals' ionisation energies in HSE06, one-shot or self-consistent, against 9 from photoemission on oxides and GaN: 7% off on average (our mark is 10%), and 3 are too large in size; the changes between them are 71% off (mark 50%), and 24 of 27 go the right way. This missed our marks. A search with twice the effort, from another seed, found a lower form, by over 0.02 J/m², in 3 of 34 films with an ending or moved ions that keep their phase. The largest gain was 0.09 J/m², or 8% of their mean surface energy. The records give the forms so found, but a film with no such start may have missed as much. With hydrogen on the faces, the levels depend on which of several nearly tied arrangements is lowest. In 33 of our first 94 watered films with several forms, those within 0.1 eV of each other differed by over 0.5 eV in the vacuum's step, and by up to 1.9 eV, or 30% of an ionisation energy. One-shot gaps are wider than self-consistent ones by 10% in TiO2, 32% in CeO2, and within 5% of them in our other compounds that had both."], "members": [{"member": "n = 2", "note": "A film that we count as having left this phase is 2.88 J/m² lower in r²SCAN+rVV10. Any faces with which it leaves its phase are passed over, so its faces needn't be those that it has at other thicknesses.", "r²SCAN+rVV10": 0.69, "one-shot HSE06": 1.22}, {"member": "n = 3", "note": "A film that we count as having left this phase is 3.71 J/m² lower in r²SCAN+rVV10. Any faces with which it leaves its phase are passed over, so its faces needn't be those that it has at other thicknesses.", "r²SCAN+rVV10": 1.47, "one-shot HSE06": 2.18}], "agreement": {"margin": 0.05, "one-shot HSE06 against r²SCAN+rVV10": {"on_each_member's_sign": {"agree": 2, "disagree": 0}, "on_each_pair's_order": {"agree": 1, "disagree": 0}, "mean_difference": 0.62, "mean_absolute_difference_as_percent_of_the_mean_size": 57.4, "mean_absolute_difference_in_changes_between_members_as_percent_of_their_mean_size": 23.1}}}, {"quantity": "the crystal's ionisation energy through the film's faces, as their mean, in eV", "methods_and_checks": ["Single points, in VASP unless another code is named, on r²SCAN+rVV10 structures that the learned potential PET-MAD searched, at 0 K with static nuclei. One-shot HSE06 is HSE06's energy and levels on r²SCAN+rVV10's orbitals, without self-consistency. The crystals' ionisation energies in HSE06, one-shot or self-consistent, against 9 from photoemission on oxides and GaN: 7% off on average (our mark is 10%), and 3 are too large in size; the changes between them are 71% off (mark 50%), and 24 of 27 go the right way. This missed our marks. A search with twice the effort, from another seed, found a lower form, by over 0.02 J/m², in 3 of 34 films with an ending or moved ions that keep their phase. The largest gain was 0.09 J/m², or 8% of their mean surface energy. The records give the forms so found, but a film with no such start may have missed as much. With hydrogen on the faces, the levels depend on which of several nearly tied arrangements is lowest. In 33 of our first 94 watered films with several forms, those within 0.1 eV of each other differed by over 0.5 eV in the vacuum's step, and by up to 1.9 eV, or 30% of an ionisation energy. One-shot gaps are wider than self-consistent ones by 10% in TiO2, 32% in CeO2, and within 5% of them in our other compounds that had both."], "members": [{"member": "n = 2", "note": "A film that we count as having left this phase is 2.88 J/m² lower in r²SCAN+rVV10. Any faces with which it leaves its phase are passed over, so its faces needn't be those that it has at other thicknesses.", "r²SCAN+rVV10": 1.49, "one-shot HSE06": 1.96}, {"member": "n = 3", "note": "A film that we count as having left this phase is 3.71 J/m² lower in r²SCAN+rVV10. Any faces with which it leaves its phase are passed over, so its faces needn't be those that it has at other thicknesses.", "r²SCAN+rVV10": 4.81, "one-shot HSE06": 5.27}], "agreement": {"margin": 0.05, "one-shot HSE06 against r²SCAN+rVV10": {"on_each_member's_sign": {"agree": 2, "disagree": 0}, "on_each_pair's_order": {"agree": 1, "disagree": 0}, "mean_difference": 0.465, "mean_absolute_difference_as_percent_of_the_mean_size": 14.8, "mean_absolute_difference_in_changes_between_members_as_percent_of_their_mean_size": 0.3}}}, {"quantity": "the energy of the change from the bare film, against free H2O at 0 K, in eV for each (H2O taken up)", "methods_and_checks": ["Single points, in VASP unless another code is named, on r²SCAN+rVV10 structures that the learned potential PET-MAD searched, at 0 K with static nuclei. One-shot HSE06 is HSE06's energy and levels on r²SCAN+rVV10's orbitals, without self-consistency. r²SCAN+rVV10's adsorption energies of water, with no vibrations, against 10 heats measured on oxides' powders: 39% off on average (our mark is 25%), and 10 are too large in size; the changes between them are 59% off (mark 50%), and 26 of 33 go the right way. This missed our marks. r²SCAN+rVV10's adsorption energies of water and ammonia, with no vibrations, against 6 from thermal desorption off single faces of TiO2 and MgO: 24% off on average (our mark is 25%), and 5 are too large in size; the changes between them are 40% off (mark 50%), and 6 of 6 go the right way. This met our marks. r²SCAN+rVV10's surface energies with water, against 7 measured on powders: 62% off on average (our mark is 25%), and 0 are too large in size; the changes between them are 92% off (mark 50%), and 13 of 17 go the right way. This missed our marks. A search with twice the effort, from another seed, found a lower form, by over 0.02 J/m², in 3 of 34 films with an ending or moved ions that keep their phase. The largest gain was 0.09 J/m², or 8% of their mean surface energy. The records give the forms so found, but a film with no such start may have missed as much."], "members": [{"member": "n = 2", "note": "A film that we count as having left this phase is 2.88 J/m² lower in r²SCAN+rVV10. Any faces with which it leaves its phase are passed over, so its faces needn't be those that it has at other thicknesses.", "r²SCAN+rVV10": -2.863, "r²SCAN": -2.796, "PBEsol": -2.563, "LDA": -2.968, "one-shot HSE06": -2.633}, {"member": "n = 3", "note": "A film that we count as having left this phase is 3.71 J/m² lower in r²SCAN+rVV10. Any faces with which it leaves its phase are passed over, so its faces needn't be those that it has at other thicknesses.", "r²SCAN+rVV10": -1.871, "r²SCAN": -1.73, "PBEsol": -1.613, "LDA": -1.988, "one-shot HSE06": -1.507}], "agreement": {"margin": 0.03, "all methods": {"on_each_member's_sign": {"agree": 2, "disagree": 0}, "on_each_pair's_order": {"agree": 1, "disagree": 0}}, "r²SCAN against r²SCAN+rVV10": {"on_each_member's_sign": {"agree": 2, "disagree": 0}, "on_each_pair's_order": {"agree": 1, "disagree": 0}, "mean_difference": 0.104, "mean_absolute_difference_as_percent_of_the_mean_size": 4.4, "mean_absolute_difference_in_changes_between_members_as_percent_of_their_mean_size": 7.5}, "PBEsol against r²SCAN+rVV10": {"on_each_member's_sign": {"agree": 2, "disagree": 0}, "on_each_pair's_order": {"agree": 1, "disagree": 0}, "mean_difference": 0.279, "mean_absolute_difference_as_percent_of_the_mean_size": 11.8, "mean_absolute_difference_in_changes_between_members_as_percent_of_their_mean_size": 4.2}, "LDA against r²SCAN+rVV10": {"on_each_member's_sign": {"agree": 2, "disagree": 0}, "on_each_pair's_order": {"agree": 1, "disagree": 0}, "mean_difference": -0.111, "mean_absolute_difference_as_percent_of_the_mean_size": 4.7, "mean_absolute_difference_in_changes_between_members_as_percent_of_their_mean_size": 1.2}, "one-shot HSE06 against r²SCAN+rVV10": {"on_each_member's_sign": {"agree": 2, "disagree": 0}, "on_each_pair's_order": {"agree": 1, "disagree": 0}, "mean_difference": 0.297, "mean_absolute_difference_as_percent_of_the_mean_size": 12.5, "mean_absolute_difference_in_changes_between_members_as_percent_of_their_mean_size": 13.5}}}, {"quantity": "the mean surface stress, in N/m", "methods_and_checks": ["Single points, in VASP unless another code is named, on r²SCAN+rVV10 structures that the learned potential PET-MAD searched, at 0 K with static nuclei. One-shot HSE06 is HSE06's energy and levels on r²SCAN+rVV10's orbitals, without self-consistency. It hasn't been checked against measurements. A search with twice the effort, from another seed, found a lower form, by over 0.02 J/m², in 3 of 34 films with an ending or moved ions that keep their phase. The largest gain was 0.09 J/m², or 8% of their mean surface energy. The records give the forms so found, but a film with no such start may have missed as much."], "members": [{"member": "n = 2", "note": "A film that we count as having left this phase is 2.88 J/m² lower in r²SCAN+rVV10. Any faces with which it leaves its phase are passed over, so its faces needn't be those that it has at other thicknesses.", "r²SCAN+rVV10": -0.72}, {"member": "n = 3", "note": "A film that we count as having left this phase is 3.71 J/m² lower in r²SCAN+rVV10. Any faces with which it leaves its phase are passed over, so its faces needn't be those that it has at other thicknesses.", "r²SCAN+rVV10": 0.87}]}]}